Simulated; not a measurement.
{"formula": "Cu2TiSn", "space_group": "P4/mmm", "property": "orbital make-up of the electronic states", "method": {"name": "r²SCAN, with Löwdin's projections of the states", "program": "our DFT code", "known_error": "In our tests on 61 crystals, our DFT code and VASP agreed within 0.05 eV on a centre and 1 point on a share nine times in ten, but another choice of orbitals often changes a share by 10 to 60% of itself, and typically moves a centre by 0.1 eV, or by 0.3 for an early metal's d and 0.7 for a metal's p."}, "notes": ["Our DFT code projects the states on free atoms' orbitals, made orthogonal by Löwdin's method, and our own script averages over energy, so counts and shares are approximate.", "A shell's centre is the mean energy of the middle 80% of its filled states, over all its element's atoms, and its marks are the means around their 10% and 90% points. Its count includes its share of the bonds, so a formally empty shell has one too.", "Energies are from the Fermi level, and states are counted down to −12 eV, or −17 for Ti 3d, Sn 5s and Sn 5p. A shell may have gaps between its marks, so its centre is a mean and needn't be a level. Weight in a distant band can pull a mark far out, and the centre too.", "Densities of states are of both spins, and are converged to about 5%, except beside narrow peaks and in dips. Those at the Fermi level are averaged over about 0.1 eV, so beside a steep edge they take in its tail.", "The rest of the states lies in shells that aren't named, such as most elements' outer s, or in no orbital, as between the atoms. Most metals' empty p shells aren't projected on, so their neighbours' counts and shares take in part of that weight.", "These states are calculated without spin–orbit coupling, which would split Sn 5p."], "caution": "The crystal's structure or ground state is in some doubt; see the notes after the results.", "structure": {"cell": {"a": 3.959, "c": 3.923}, "sites": [["Cu", "2e", 0, 0.5, 0.5], ["Ti", "1a", 0, 0, 0], ["Sn", "1c", 0.5, 0.5, 0]], "relaxed_in": "r²SCAN", "starting_structure": "a calculated one from the Alexandria database"}, "values": {"filled_shells": {"Cu 3d": {"electrons_per_atom": 9.7, "centre_eV": -3.1, "lower_mark_eV": -4.0, "upper_mark_eV": -2.0}, "Ti 3d": {"electrons_per_atom": 3.1, "centre_eV": -1.62, "lower_mark_eV": -4.7, "upper_mark_eV": -0.2}, "Sn 5s": {"electrons_per_atom": 1.5, "centre_eV": -7.97, "lower_mark_eV": -9.9, "upper_mark_eV": -2.6}, "Sn 5p": {"electrons_per_atom": 3.2, "centre_eV": -3.55, "lower_mark_eV": -6.2, "upper_mark_eV": -0.8}}, "states_at_the_fermi_level_per_eV_per_atom": 0.42, "mean_states_per_eV_per_atom_in_ranges_from_the_fermi_level": {"−1.5 to 0 eV": 0.73, "−0.3 to 0 eV": 0.57, "0 to 0.3 eV": 0.36, "0 to 1.5 eV": 0.52}, "shares_at_the_fermi_level_percent": {"Ti 3d": 62, "Cu 3d": 16, "Sn 5p": 9, "Sn 5s": 1, "the rest": 12}, "states_at_the_fermi_level_per_eV_per_atom_of_its_element": {"Cu 3d": 0.14, "Ti 3d": 1.03, "Sn 5s": 0.021, "Sn 5p": 0.14}}, "ground_state": {"method": "r²SCAN", "program": "our DFT code", "energy_above_hull_meV_per_atom": 64, "magnetic_order": "antiferromagnetic"}, "notes_on_the_results": {"notes": ["Within 1.5 eV of the Fermi level the density of states, per eV and atom and averaged over about 0.1 eV, is highest (1.02) at the upper end of that range. Within 1.5 eV of the Fermi level it is lowest (0.32) at +0.10 eV.", "The remaining notes are on the crystal's structure and ground state.", "Only some starts reach its moments, and DFT often gives such a metal moments that the real one lacks, so this one's may not be real."]}, "run_times": {"this_property": ["Our DFT code, r²SCAN single point with density of states (8 atoms, 9×9×9 k-mesh, 17×17×17 k-mesh for the density of states, spin-polarised): 48 s on 16 vCPUs (AMD EPYC)."]}}